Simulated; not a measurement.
{"formula": "RhIrPt2", "space_group": "R3m", "property": "relaxed structure and formation energy", "method": {"name": "r²SCAN", "program": "dft", "known_error": "On alloys and other crystals with few anions or none in our tests, it missed measured formation enthalpies by 0.05 eV per atom and volumes by 1.5% on average. Its competing phases and elements may have used any of our builds. Put on one zero, their energies agreed within 0.13 meV per atom in nine of ten, but about one magnetic run in fifty ended in another state."}, "notes": ["A learned potential took the relaxation's first steps, and DFT finished it. No distortion of lower symmetry was looked for, except any that an order of spins or orbitals brings, so the crystal may be unstable against one.", "The values with spin–orbit coupling rest on a further run, with no atom moved. All the others leave it out.", "The hull is built from a list of measured and predicted phases of these elements, in the same method. Most of those were relaxed by a learned potential and then loosely by DFT, which in a few left the potential's cell as it was.", "In our tests the cohesive energies of 22 transition metals missed by 0.4 eV per atom on average, and a compound carries its elements' errors in proportion.", "The states at the Fermi level are averaged over about 0.1 eV.", "A label such as Pt1 counts that element's sites, in the structure's order.", "The formation energy is relative to fcc Rh, fcc Ir and fcc Pt.", "Our list of phases has no other structure of this formula, so none was compared."], "structure": {"cell": {"a": 2.744, "c": 26.952}, "sites": [["Rh", "3a", 0, 0, 0], ["Ir", "3a", 0, 0, 0.255], ["Pt", "3a", 0, 0, 0.5044], ["Pt", "3a", 0, 0, 0.7504]], "relaxed_in": "r²SCAN", "before_relaxation": {"source": "a calculated one from the Alexandria database", "space_group": "R3m", "cell": {"a": 2.761, "c": 27.266}, "sites": [["Rh", "3a", 0, 0, 0], ["Ir", "3a", 0, 0, 0.2553], ["Pt", "3a", 0, 0, 0.5048], ["Pt", "3a", 0, 0, 0.7508]]}}, "values": {"formation_energy_eV_per_atom": 0.002, "energy_above_hull_meV_per_atom": 27, "cohesive_energy_eV_per_atom": 5.98, "band_gap_eV": 0.0, "states_at_fermi_level_per_eV_per_atom": 1.44, "unenhanced_sommerfeld_coefficient_mJ_per_K2_per_mol_of_atoms": 3.39, "density_g_per_cm3": 19.43, "volume_Å3_per_atom": 14.64, "magnetic_order": "none", "formation_energy_with_spin_orbit_eV_per_atom": 0.001, "band_gap_with_spin_orbit_eV": 0.0, "states_at_fermi_level_with_spin_orbit_per_eV_per_atom": 1.4, "dimensions_of_bonding": 3, "is_polar": true, "nearest_neighbours_Å": {"Rh–Ir": 2.64, "Pt–Pt": 2.74}, "neighbours": {"Rh": "3 Ir at 2.64 Å, 6 Rh at 2.74 Å and 3 Pt at 2.76 Å [cuboctahedron]", "Ir": "3 Rh at 2.64 Å, 6 Ir at 2.74 Å and 3 Pt at 2.76 Å [cuboctahedron]", "Pt1": "9 Pt (6 at 2.74 and 3 at 2.84 Å) and 3 Ir at 2.76 Å [cuboctahedron]", "Pt2": "9 Pt (6 at 2.74 and 3 at 2.84 Å) and 3 Rh at 2.76 Å [cuboctahedron]"}, "lowest_mixture_of_other_formulas": [{"formula": "RhPt4", "space_group": "I4/m", "share_of_atoms": 0.553, "formation_energy_eV_per_atom": -0.02, "structure_is_from": "Alexandria"}, {"formula": "Rh2IrPt", "space_group": "P4/mmm", "share_of_atoms": 0.231, "formation_energy_eV_per_atom": -0.05, "structure_is_from": "our own calculations"}, {"formula": "RhIr8", "space_group": "I4/mmm", "share_of_atoms": 0.216, "formation_energy_eV_per_atom": -0.012, "structure_is_from": "Alexandria"}], "energy_above_that_mixture_meV_per_atom": 27}, "notes_on_the_results": {"notes": ["No lower state came from starting with parallel or opposed spins."]}, "run_times": {"relaxation_and_ground_state": ["The learned potential PET-MAD, first guess at the structure, which DFT may not use (4 atoms): 14 s on 4 vCPUs (AMD EPYC).", "r²SCAN single point, 15 runs: from 7 s (4 atoms, 675 k-points, light settings) to 22 s (4 atoms, 675 k-points, spin-polarised, light settings) on 4 vCPUs, summing to 3.5 min.", "r²SCAN single point, 2 runs (8 atoms, 392 k-points, spin-polarised, light settings): 12 to 18 s each on 16 vCPUs.", "r²SCAN relaxation (4 atoms, 784 k-points, 5 steps): 16 s on 4 vCPUs (AMD EPYC).", "r²SCAN relaxation (4 atoms, 3,456 k-points, 5 steps): 17 s on 16 vCPUs (AMD EPYC).", "r²SCAN single point with band energies (4 atoms, 784 k-points, bands at 338 k-points): 23 s on 4 vCPUs (AMD EPYC).", "r²SCAN single point with density of states (4 atoms, 2,646 k-points): 25 s on 4 vCPUs (AMD EPYC).", "r²SCAN+SOC single point with density of states (4 atoms, 2,646 k-points): 32 s on 16 vCPUs (Intel Xeon).", "Together these used 40 vCPU-minutes."]}}